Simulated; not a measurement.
{"formula": "Ti5VRu4", "space_group": "P4/mmm", "property": "Mössbauer parameters", "of": {"nucleus": "99Ru"}, "method": {"name": "r²SCAN", "program": "dft", "known_error": "In our tests its isomer shifts missed 11 measured ones by 0.06 mm/s on average, of a range of 1.9."}, "notes": ["The parameters are for atoms at rest. Velocities are for the γ ray of 89.4 keV. The coupling is eQVzz, for the excited level's tabulated quadrupole moment Q of +231 mb (Stone, IAEA, INDC(NDS)-0833, 2021). A site's number counts its element's sites in the structure's order.", "The hyperfine field rests on the calculated magnetic order, leaves out its orbital and dipolar parts, which can be as large, and isn't given as a value. In our tests on two oxides, with parallel spins, it was 0.9 and 2.9 times the measured one.", "The isomer shift is against Ru metal, from the density at the nucleus by a straight line that is fitted to the measured shifts of 11 sites. Four of those are complex ions, which we calculated in salts of our own choice. We haven't compared this nucleus's calculated couplings with measured ones.", "The gradients are those of the magnetic state, whose order, uneven filling of the orbitals or slight distortion can give a site a gradient or an asymmetry that the structure's symmetry forbids.", "The remaining notes are on the crystal's structure and ground state.", "r²SCAN can give a metal moments that are too large, or that the real one lacks, and can choose the wrong order."], "structure": {"cell": {"a": 3.079, "c": 15.508}, "sites": [["Ti", "1a", 0, 0, 0], ["Ti", "2g", 0, 0, 0.1972], ["Ti", "2g", 0, 0, 0.3937], ["V", "1d", 0.5, 0.5, 0.5], ["Ru", "2h", 0.5, 0.5, 0.0988], ["Ru", "2h", 0.5, 0.5, 0.2968]], "relaxed_in": "r²SCAN", "starting_structure": "a calculated one from the Alexandria database"}, "values": {"sites": {"Ru1": {"isomer_shift_mm_per_s": 0.03, "quadrupole_coupling_mm_per_s": -0.05, "Vzz_1e21_V_per_m2": -0.71, "asymmetry": 0, "Vzz_axis": "along c", "contact_hyperfine_field_T": null}, "Ru2": {"isomer_shift_mm_per_s": 0.04, "quadrupole_coupling_mm_per_s": -0.13, "Vzz_1e21_V_per_m2": -1.67, "asymmetry": 0, "Vzz_axis": "along c", "contact_hyperfine_field_T": null}}, "mean_isomer_shift_mm_per_s": 0.03}, "ground_state": {"method": "r²SCAN", "program": "dft", "energy_above_hull_meV_per_atom": 0, "magnetic_order": "antiferromagnetic"}, "notes_on_the_results": {"notes": ["At Ru1 the calculation gives a contact hyperfine field of size 1.0 T.", "At Ru2 the calculation gives a contact hyperfine field of size 9.4 T.", "By Löwdin's projections, Ru1's d orbitals hold 7.43 electrons, and dxy + dx²−y² − (dxz + dyz)/2 − dz² is −0.01, with z along the axis of Vzz; Ru2's d orbitals hold 7.44 electrons, and dxy + dx²−y² − (dxz + dyz)/2 − dz² is 0.00, with z along the axis of Vzz. These counts move charge from anions to cations, so they compare only between sites with like neighbours, and to about 0.03 electron. A positive imbalance makes Vzz more positive, but uneven p orbitals, which aren't counted, often outweigh it."]}, "run_times": {"this_property": ["r²SCAN single point with electric field gradients, 2 runs (20 atoms, spin-polarised): 29 s (288 k-points) and 52 s (676 k-points) on 16 vCPUs (AMD EPYC).", "r²SCAN single point (20 atoms, 512 k-points, spin-polarised): 65 s on 16 vCPUs (AMD EPYC).", "Together these used 39 vCPU-minutes."]}}